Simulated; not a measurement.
{"formula": "CsYZnTe2Se", "space_group": "Cmcm", "property": "electric field gradients and quadrupole couplings", "method": {"name": "r²SCAN+rVV10", "program": "dft", "known_error": "In our tests on 74 crystals, 83 quadrupole couplings of various elements lay typically 10% from the measured ones, and within 25% four times in five, though small ones can be far off."}, "notes": ["The gradients are for atoms at rest. Vzz is the tensor's principal value of largest size. A coupling is the size of eQVzz/h, for the isotope's tabulated quadrupole moment Q (Stone, IAEA, INDC(NDS)-0833, 2021).", "Spin–orbit coupling is left out, which can move the gradients at and beside Te. In our tests it moved some heavy elements' by next to nothing, and Bi's in Bi₂Se₃ by over half.", "The remaining notes are on the crystal's structure and ground state.", "The gap in r²SCAN+rVV10 is typically 20 to 30% too narrow, by our tests.", "With spin–orbit coupling a gap in r²SCAN+rVV10 is usually too narrow, so it needn't be nearer the real one than the gap without."], "values": {"sites": {"Cs": {"Vzz_1e21_V_per_m2": 5.66, "asymmetry": 0.01, "isotope": "133Cs", "quadrupole_coupling_size_MHz": 0.47, "highest_NQR_line_MHz": 0.101}, "Y": {"Vzz_1e21_V_per_m2": 2.34, "asymmetry": 0.6}, "Zn": {"Vzz_1e21_V_per_m2": -3.0, "asymmetry": 0.05, "Vzz_axis": "along c", "isotope": "67Zn", "quadrupole_coupling_size_MHz": 8.86, "highest_NQR_line_MHz": 2.66}, "Te": {"Vzz_1e21_V_per_m2": 22.0, "asymmetry": 0.13}, "Se": {"Vzz_1e21_V_per_m2": 13.4, "asymmetry": 0.24}}}, "structure": {"cell": {"a": 4.298, "b": 16.381, "c": 11.215}, "sites": [["Cs", "4c", 0, 0.2696, 0.25], ["Y", "4a", 0, 0, 0], ["Zn", "4c", 0, 0.5421, 0.25], ["Te", "8f", 0, 0.3717, 0.5535], ["Se", "4c", 0, 0.9544, 0.25]], "relaxed_in": "r²SCAN+rVV10", "starting_structure": "a calculated one from the Open Quantum Materials Database"}, "ground_state": {"method": "r²SCAN+rVV10", "program": "dft", "energy_above_hull_meV_per_atom": 4, "magnetic_order": "none"}, "run_times": {"this_property": ["r²SCAN+rVV10 single point with electric field gradients (12 atoms, 120 k-points): 35 s on 4 vCPUs (Intel Xeon)."]}}